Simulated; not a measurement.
{"formula": "LuBi(BO3)2", "space_group": "R-3", "property": "point defect", "of": {"defect": "O vacancy"}, "method": {"name": "r²SCAN supercell at one k-point, searched from several starting structures in PBEsol, corrected for its size, and set against HSE06's band edges", "program": "VASP 6.6.1, with our DFT code for the band edges and the permittivity, and pydefect 0.10.1 for the correction", "known_error": "Seven anion vacancies' levels were 0.6 eV from measured ones on average; formation energies were 0.5 eV off for Schottky and Frenkel pairs, nearly all in halides, and a like calculation of neutral oxygen vacancies was 0.8 eV off."}, "notes": ["Charges from +2 to −4 were calculated, in a supercell of 60 atoms whose images lie 9.5 Å apart. There, at one mean-value k-point, away from Γ, VASP relaxed 14 defect structures with PBEsol, and then, with r²SCAN, the best at each charge that the defect held. A relaxation stops, often at its first step in the second functional, once it is predicted to gain under 4 meV more in the first or 8 meV in the second, and that gain is counted. One that runs out of steps may have up to 50 meV left. The size correction (after Kumagai and Oba) uses a static permittivity of 17.0 to 19.6 by axis.", "The band edges are HSE06's, by our DFT code, 5.2 eV apart. Aligned by the mean electrostatic potential, HSE06's valence-band top lies 0.61 eV below r²SCAN's, and its conduction-band bottom 0.27 eV above r²SCAN's, whose gap is 4.37 eV with the supercell's settings. These values leave out spin–orbit coupling, which narrows the ground state's gap by 0.92 eV. Unless it is said below, a deep level stays put while those edges move, so its depth changes by that edge's shift.", "Only the nearest neighbours are listed, so longer bonds may be left out.", "The remaining notes are on the crystal's structure and ground state.", "With spin–orbit coupling a gap in r²SCAN is usually too narrow, so it needn't be nearer the real one than the gap without."], "caution": "Some of these results are doubtful; see the notes after them.", "structure": {"cell": {"a": 5.025, "c": 16.617}, "sites": [["Lu", "3a", 0, 0, 0], ["Bi", "3b", 0, 0, 0.5], ["B", "6c", 0, 0, 0.2528], ["O", "18f", 0.0215, 0.2844, 0.7473]], "relaxed_in": "r²SCAN", "starting_structure": "a calculated one, made by putting other elements into a structure from the Materials Project or the Crystallography Open Database and relaxing it with the learned potential PET-OMat"}, "values": {"stable_charges": null, "transition_levels": null, "formation_energy_with_fermi_level_at_valence_band_top_eV": null, "formation_energy_with_fermi_level_in_mid_gap_eV": null}, "ground_state": {"method": "r²SCAN", "program": "our DFT code", "energy_above_hull_meV_per_atom": 11, "magnetic_order": "none"}, "notes_on_the_results": {"notes": ["The defect's levels aren't settled, since at a charge of −3 the whole cell rearranged. Started from the same rearrangement, the perfect supercell gains nothing that matters in PBEsol, so the rearrangement is the defect's own, and reaches too far for this cell.", "The study goes on without counting those runs of the defect, so none of the numbers below is settled. As the Fermi level rises through the gap, the defect's charge goes from +2 to 0, then −4. (+2/0) lies 2.64 eV above the valence-band top and 2.61 eV below the conduction-band bottom. It takes more than one electron at once (negative U), and there the charge +1 lies 0.20 eV higher. (0/−4) lies 3.84 eV above the valence-band top and 1.41 eV below the conduction-band bottom. It takes more than one electron at once (negative U), and there the charge −1 lies 0.28 eV higher, −2 lies 0.13 eV higher and −3 lies 0.42 eV higher.", "At a charge of +2, its nearest B (at first 1.38 Å away) moves about 0.5 Å outwards. At a charge of 0, its nearest B (at first 1.38 Å away) moves about 0.15 Å inwards. At a charge of −4, one Bi atom nearby moves 1.4 Å towards the site, and then has 1 B at 2.31 Å, 1 Bi at 3.02 Å and 1 Lu at 3.09 Å, while one other Bi atom moves 0.7 Å towards the site.", "Formation energy, not settled: 3.74 eV with the Fermi level in mid-gap (−1.51 eV at the valence-band top and −1.87 eV at the conduction-band bottom), under the conditions of growth that favour the defect most, with a chemical potential, counted from the element at 0 K, of −2.20 eV for O, in equilibrium with elemental Bi, solid Bi₄O₃(BO₃)₂ from the Materials Project and solid Bi₃B₅O₁₂ from the Materials Project. Under the conditions that favour it least, it costs 1.10 eV more. Where the energy is below zero, the defect would form until it had moved the Fermi level. These energies put the crystal 11 meV per atom above its competing phases of other formulas, which is within the functional's error, so it is taken as level with them, which narrows the chemical potentials' range or fixes them.", "At a charge of +1 the defect can capture an electron from the conduction-band bottom, which frees 2.81 eV. Its luminescence isn't settled, since its levels aren't, so these numbers are only for information. The atoms then move, by 5.2 amu^½ Å in mass-weighted distance, and give 1.42 eV to phonons, so the emission peaks at 1.39 eV. Of that relaxation, 0.44 eV is the correction for the cell's size, mostly for the ions' polarisation beyond it. The motion and its forces are only those within the cell. By the forces that set off that motion, the phonons' mean energy is 65 meV, and so the Huang–Rhys factor is 22. That makes the band 0.72 eV wide at half its height in the cold, and 0.78 eV at 300 K. The two states' parabolas cross 0.34 eV up, which is the classical barrier to capture without light. Any error in HSE06's gap passes into these energies. This capture is at the level (+1/0), 2.44 eV above the valence-band top and 2.81 eV below the conduction-band bottom. That isn't among the levels above, since the state at a charge of +1 misses being stable by 0.20 eV where it comes nearest. In that state, with one unpaired electron and 45% of the atoms' spin on one B and one Bi, its nearest B (at first 1.38 Å away) moves about 0.05 Å outwards.", "At a charge of −3 at least one starting structure didn't settle, or rearranged the whole cell, and is left out. At a charge of −4 the defect has more electrons than its kind usually holds. The extra electrons may be trapped on the host's atoms beside it, and no run shows whether they would be lower if trapped far away.", "These further numbers aren't settled. Another state at a charge of −3 isn't counted, since the whole cell rearranged. If it is counted, then by r²SCAN's own states, at +2, +1, 0, −1, −2, −3 and −4, the uncounted state at a charge of −3 misses being stable by 0.19 eV.", "The remaining notes are on the crystal's structure and ground state.", "Without spin–orbit coupling, a wide gap in r²SCAN of an oxide of Bi is typically within about 10% of the measured edge of absorption."]}, "run_times": {"this_property": ["Our DFT code, r²SCAN single point (10 atoms, 81 k-points): 4 s on 4 vCPUs (Intel Xeon).", "Our DFT code, HSE06 single point with band energies (10 atoms, 50 k-points, bands at 2 k-points): 34 s on 16 vCPUs (Intel Xeon).", "Our DFT code, r²SCAN single point with band energies (10 atoms, 196 k-points, bands at 4 k-points): 22 s on 4 vCPUs (Intel Xeon).", "Our DFT code, r²SCAN DFPT Γ-point phonons, permittivity and Born charges with their ground state (10 atoms, 81 k-points, further k-points of its own for the field's response): 17 s on 16 vCPUs (Intel Xeon).", "pydefect, finite-size charge corrections, 20 runs: 1 to 2 s each on 4 vCPUs (AMD EPYC), summing to 38 s.", "Its runs, timed or not, include those on the perfect crystal, and any on an element, but not those behind its hull of competing phases."]}}